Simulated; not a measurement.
{"formula": "SmPd2Al3", "space_group": "P6/mmm", "property": "optical response and colour of a metal", "method": {"name": "r²SCAN", "program": "our DFT code", "known_error": "In our tests on 21 metals, its reflectance near 633 nm missed the measured one by 4 percentage points in the median, but by 19 to 28 in copper, TiN and AuAl₂, and in an earlier test by 38 in VN."}, "notes": ["The spectrum is that of independent particles, without local fields or spin–orbit coupling. The free electrons' damping isn't calculated, but taken as 0.1 eV. The transitions between bands are smeared by 0.1 eV, and their lifetimes, which would smooth peaks and dips, are left out.", "A reflectance is a flat surface's at normal incidence, and the colour is that of its mirror reflection in daylight. They and ε are means over polarisations. The film is free-standing and has that mean ε, and the sunlight is AM1.5G. The sphere is far smaller than the wavelength, and a value for a range is a mean over photon energy. The dip is the lowest clear local minimum from 390 to 750 nm, and its place is only rough.", "The 4f electrons of Sm are held in the core, so every transition from or to them is missing.", "The lowest plasmon is taken as the first energy at which ε₁ rises through zero with an ε₂ under 2, or under 5 if that zero is sharp. The strongest peak of energy loss can lie far higher. Over 8 eV ε₁ often grazes zero, so the plasmon can be many eV wide, and another zero could have counted. Its energy hasn't been tested against measurement.", "The remaining notes are on the crystal's structure and ground state.", "Sm is calculated as trivalent, with its 4f electrons held in the core, so their moment and levels are left out. Its PAW file is pslibrary's, regenerated with an added f projector that was set by agreement with VASP."], "values": {"unscreened_plasma_energy_of_free_electrons_eV": 5.49, "least_unscreened_plasma_energy_over_polarisations_eV": 5.4, "polarisation_of_plasmon_and_onset": "none, as they are those of the mean ε", "lowest_plasmon_eV": 15.12, "interband_onset_eV": null, "reflectance_percent": {"450 nm": 41, "550 nm": 37, "633 nm": 47, "650 nm": 48}, "permittivity_at_633_nm": {"ε1": -0.96, "ε2": 11}, "dip_in_reflectance": {"wavelength_nm": 530, "reflectance_percent": 35}, "interband_ε2": {"0.5 eV": 71, "0.75 eV": 20, "1 eV": 12, "1.25 eV": 11, "1.5 eV": 10, "2 eV": 10, "3 eV": 14, "5 eV": 8.2}, "plasmonic_quality_−ε1/ε2_at_633_nm": 0.09, "colour_CIELAB": {"L*": 69, "a*": 9, "b*": -2, "C*": 9}, "sunlight_absorbed_by_an_opaque_piece_percent": 42, "daylight_through_a_10_nm_film_percent": 42, "width_of_hyperbolic_range_eV": 0.0, "absorption_of_a_small_sphere_in_water_um2_per_um3": {"400 to 700 nm": 19, "700 to 1350 nm": 8.8}, "mean_interband_ε2_from_800_to_2500_nm": 19}, "structure": {"cell": {"a": 5.409, "c": 4.213}, "sites": [["Sm", "1a", 0, 0, 0], ["Pd", "2c", "1/3", "2/3", 0], ["Al", "3g", 0.5, 0, 0.5]], "relaxed_in": "r²SCAN", "starting_structure": "a measured one from the Crystallography Open Database"}, "ground_state": {"method": "r²SCAN", "program": "our DFT code", "energy_above_hull_meV_per_atom": 0, "magnetic_order_without_4f_moments": "none"}, "notes_on_the_results": {"notes": ["The free electrons' plasma energy is 5.49 eV (5.5 across c and 5.4 along c). The mean ε₁ first rises through zero at 2.14 eV, but with an ε₂ of 9.5 that is too damped to count as a plasmon. The lowest zero that is sharp, or has little loss, is the plasmon at 15.12 eV.", "Up to 8 eV, the mean ε₂ of the transitions between bands has local peaks of 14 at 3.1 eV and 11 at 4.4 eV. It is already over 1 at 0.3 eV, the lowest energy that is looked at, so no onset is given. A clear window, in which it stays under 1 just above the plasmon, is looked for only where the plasmon lies under 5 eV.", "At 633 nm, by axis, ε is −2.4 + 9.3i across c and 1.9 + 14i along c. Depending on the polarisation, it reflects 47% across c and 45% along c, a contrast of 2 points.", "Between 0.5 and 5 eV, a small sphere of it in water absorbs with its most prominent peak at 2.18 eV, where its cross-section for each volume is 22 μm² per μm³ and ε is −0.32 + 8.3i for the polarisation that absorbs most. By 5 eV that cross-section has risen further, to 65. The sphere's plasmon needs ε₁ near −3.5 and a small ε₂.", "From 3.16 eV to 4.13 eV, ε₁ is negative for one polarisation and positive for another, and that is the widest of several such stretches. But to count as hyperbolic it has to be larger in size than ε₂ in both, and no such range is 0.05 eV wide. Within that stretch it comes nearest at 3.85 eV, where ε is −1.3 + 7.8i across c and 1.6 + 9.8i along c."]}, "run_times": {"this_property": ["Our DFT code, r²SCAN single point with independent-particle optics (6 atoms, 640 k-points, 47 empty bands): 7.1 min on 4 vCPUs (AMD EPYC)."]}}